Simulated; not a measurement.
{"formula": "Sr2YbAsCl3", "space_group": "P4/mmm", "property": "a calculation that gave no result", "of": {"calculation": "an absorption spectrum with spin–orbit coupling", "settings": {"gap": "HSE06", "wavelength": 589, "thickness": 500}}, "method": {"name": "an absorption spectrum with spin–orbit coupling, for the crystal as relaxed in r²SCAN+rVV10", "program": "dft"}, "notes": ["The remaining notes are on the crystal's structure and ground state.", "r²SCAN binds trivalent Yb too weakly, by about 0.6 eV for each Yb atom beyond its usual error, and divalent YbCl₂ by 0.4, in our tests against measurement. It also puts Yb's filled 4f levels too high, which narrows the gap of a compound of divalent Yb or closes it.", "The ground state's two gaps alone don't show whether spin–orbit coupling has inverted the bands.", "With spin–orbit coupling a gap in r²SCAN+rVV10 is usually too narrow, unless the bands are inverted, so it needn't be nearer the real one than the gap without."], "caution": "The crystal's structure or ground state is in some doubt; see the notes after the results.", "structure": {"cell": {"a": 5.981, "c": 5.833}, "sites": [["Sr", "2e", 0, 0.5, 0.5], ["Yb", "1a", 0, 0, 0], ["As", "1b", 0, 0, 0.5], ["Cl", "1d", 0.5, 0.5, 0.5], ["Cl", "2f", 0, 0.5, 0]], "relaxed_in": "r²SCAN+rVV10", "starting_structure": "a calculated one from the Open Quantum Materials Database"}, "ground_state": {"method": "r²SCAN+rVV10", "program": "dft", "energy_above_hull_meV_per_atom": 83, "magnetic_order": "none"}, "notes_on_the_results": {"notes": ["With spin–orbit coupling r²SCAN's bands have no gap, against 0.38 eV without it, and a metal's spectrum with the coupling hasn't been set up here.", "The remaining notes are on the crystal's structure and ground state.", "In r²SCAN+rVV10, a gap as narrow as this crystal's is often half the real one, or less."]}, "run_times": {"this_calculation": ["r²SCAN single point, 2 runs (7 atoms): 10 s (48 k-points) and 10 s (200 k-points) on 4 vCPUs (Intel Xeon).", "r²SCAN single point with band energies, 2 runs (7 atoms, 108 k-points): 10 s (bands at 3 k-points) and 30 s (bands at 88 k-points) on 4 vCPUs (Intel Xeon).", "r²SCAN+SOC single point with band energies (7 atoms, 5×5×5 k-mesh, with a search for the band edges over many further k-points): 11 s on 16 vCPUs (Intel Xeon).", "Together these used 6.9 vCPU-minutes."]}}